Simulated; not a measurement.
{"formula": "Ru", "space_group": "P6_3/mmc", "property": "relaxed structure and formation energy", "method": {"name": "r²SCAN", "program": "dft", "known_error": "On elements in our tests, it missed measured volumes by 1.5% on average. Its competing phases and elements may have used one too. Put on one zero, their energies agreed within 0.13 meV per atom in nine of ten, but about one magnetic run in fifty ended in another state."}, "notes": ["A learned potential took the relaxation's first steps, and DFT finished it. No distortion of lower symmetry was looked for, except any that an order of spins or orbitals brings, so the crystal may be unstable against one.", "The hull is built from a list of measured and predicted phases of these elements, in the same method. Most of those were relaxed by a learned potential and then loosely by DFT, which in a few left the potential's cell as it was.", "In our tests the cohesive energies of 22 transition metals missed by 0.4 eV per atom on average, and a compound carries its elements' errors in proportion.", "The states at the Fermi level are averaged over about 0.1 eV.", "A label such as Ru1 counts that element's sites, in the structure's order.", "A crystal with this formula and space group has been made, but this one began from another, predicted structure, and needn't have the same arrangement of atoms.", "The formation energy is relative to hcp Ru."], "structure": {"cell": {"a": 2.688, "c": 8.652}, "sites": [["Ru", "2a", 0, 0, 0], ["Ru", "2c", "1/3", "2/3", 0.25]], "relaxed_in": "r²SCAN", "before_relaxation": {"source": "a calculated one from the Alexandria database", "space_group": "P6_3/mmc", "cell": {"a": 2.719, "c": 8.713}, "sites": [["Ru", "2a", 0, 0, 0], ["Ru", "2c", "1/3", "2/3", 0.25]]}}, "values": {"formation_energy_eV_per_atom": 0.089, "energy_above_hull_meV_per_atom": 89, "cohesive_energy_eV_per_atom": 6.21, "band_gap_eV": 0.0, "states_at_fermi_level_per_eV_per_atom": 1.06, "unenhanced_sommerfeld_coefficient_mJ_per_K2_per_mol_of_atoms": 2.49, "density_g_per_cm3": 12.4, "volume_Å3_per_atom": 13.54, "magnetic_order": "none", "dimensions_of_bonding": 3, "is_polar": false, "nearest_neighbours_Å": {"Ru–Ru": 2.66}, "neighbours": {"Ru1": "12 Ru (6 at 2.66 and 6 at 2.69 Å) [cuboctahedron]", "Ru2": "12 Ru (6 at 2.66 and 6 at 2.69 Å) [anticuboctahedron]"}}, "measured": ["Measured on Ru (A3, P63/mmc): Sommerfeld coefficient 2.8 mJ/(K²·mol of atoms).", "Measured on Ru (hexagonal, P63/mmc): band gap 0 eV (a metal, no gap).", "Measured on Ru (phase not stated): band gap 0 eV (a metal, no gap).", "Measured on Ru (hexagonal, P63/mmc): cohesive energy 6.74 eV per atom.", "Measured on Ru (hexagonal, P63/mmc): cohesive energy 6.62 eV per atom.", "Measured on Ru (hcp, P63/mmc): cohesive energy 160 kcal/mol, or 6.94 eV per atom (latent heat of sublimation).", "Measured on Ru (hexagonal close packed, P63/mmc): density 12.2 g/cm³.", "Measured on Ru (close-packed hexagonal, P63/mmc): density 12.37 g/cm³ (298 K).", "Measured on Ru (hcp, P63/mmc): density 12.41 g/cm³ (298 K)."], "notes_on_the_results": {"notes": ["Another structure of this formula, a measured one (COD 9017842) in space group P6_3/mmc too but with its atoms arranged differently, lies 88 meV per atom below the crystal. That structure has a formation energy of 0.001 eV per atom and 13.5 Å³ per atom, and is listed with 2 atoms in its primitive cell. On its own mesh of k-points, that structure's gap is zero in r²SCAN.", "No lower state came from starting with parallel or opposed spins."]}, "run_times": {"relaxation_and_ground_state": ["The learned potential PET-MAD, first guess at the structure, which DFT may not use (4 atoms): 18 s on 4 vCPUs (AMD EPYC).", "r²SCAN single point, 7 runs: from 3 s (4 atoms, 784 k-points, light settings) to 15 s (8 atoms, 392 k-points, spin-polarised, light settings) on 4 vCPUs (AMD EPYC), summing to 46 s.", "r²SCAN relaxation (4 atoms, 980 k-points, 6 steps): 8 s on 4 vCPUs (AMD EPYC).", "r²SCAN relaxation (4 atoms, 5,000 k-points, 7 steps): 10 s on 16 vCPUs (AMD EPYC).", "r²SCAN single point with band energies (4 atoms, 1,125 k-points, bands at 305 k-points): 7 s on 4 vCPUs (AMD EPYC).", "Together these used 7.9 vCPU-minutes."]}}